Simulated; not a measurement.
{"formula": "CaHf(SO4)3", "space_group": "R3c", "property": "orbital make-up of the electronic states", "method": {"name": "r²SCAN, with Löwdin's projections of the states", "program": "our DFT code", "known_error": "In our tests on 61 crystals, our DFT code and VASP agreed within 0.05 eV on a centre and 1 point on a share nine times in ten, but another choice of orbitals often changes a share by 10 to 60% of itself, and typically moves a centre by 0.1 eV, or by 0.3 for an early metal's d and 0.7 for a metal's p."}, "notes": ["Our DFT code projects the states on free atoms' orbitals, made orthogonal by Löwdin's method, and our own script averages over energy, so counts and shares are approximate.", "A shell's centre is the mean energy of the middle 80% of its filled states, over all its element's atoms, and its marks are the means around their 10% and 90% points. Its count includes its share of the bonds, so a formally empty shell has one too.", "What a shell has below the lowest energy that is counted, as in the 2s bands of N, O and F, is left out, so its count can be short.", "Energies are from the valence-band top, and states are counted down to −12 eV. A shell may have gaps between its marks, so its centre is a mean and needn't be a level. Weight in a distant band can pull a mark far out, and the centre too.", "The shares of the highest filled and the lowest empty state are means over any states that are degenerate with them. Those within 0.3 eV can differ, since a flatter band nearby can outweigh that state.", "The rest of the states lies in shells that aren't named, such as most elements' outer s, or in no orbital, as between the atoms. Most metals' empty p shells aren't projected on, so their neighbours' counts and shares take in part of that weight.", "The empty d shell of Ca is projected on for the shares, and not for the counts.", "The d shell of Ca is wide enough to take in part of the neighbours' states, so its weight in the filled states can be too high.", "These states are calculated without spin–orbit coupling, which would split Hf 5d.", "The remaining notes are on the crystal's structure and ground state.", "The gap in r²SCAN is typically 20 to 30% too narrow, by our tests."], "structure": {"cell": {"a": 8.948, "c": 23.542}, "sites": [["Ca", "6a", 0, 0, -0.0015], ["Hf", "6a", 0, 0, 0.2103], ["S", "18b", 0.0702, 0.3718, 0.2763], ["O", "18b", 0.0279, 0.207, 0.5617], ["O", "18b", 0.0786, 0.2126, 0.2616], ["O", "18b", 0.0914, 0.4363, 0.6277], ["O", "18b", 0.194, 0.452, 0.3253]], "relaxed_in": "r²SCAN", "starting_structure": "a calculated one from the Materials Project"}, "values": {"filled_shells": {"Hf 5d": {"electrons_per_atom": 1.7, "centre_eV": -4.63, "lower_mark_eV": -9.4, "upper_mark_eV": -1.1}, "S 3p": {"electrons_per_atom": 1.2, "centre_eV": -6.09, "lower_mark_eV": -7.5, "upper_mark_eV": -3.2}, "O 2p": {"electrons_per_atom": 4.9, "centre_eV": -2.83, "lower_mark_eV": -7.0, "upper_mark_eV": -0.3}}, "shares_within_0.3_eV_of_the_valence_band_top_percent": {"O 2p": 98, "the rest": 1}, "shares_within_0.3_eV_of_the_conduction_band_bottom_percent": {"Hf 5d": 75, "O 2p": 13, "S 3p": 4, "Ca 3d": 1, "the rest": 7}, "shares_of_the_highest_filled_state_percent": {"O 2p": 98, "the rest": 1}, "shares_of_the_lowest_empty_state_percent": {"Hf 5d": 74, "O 2p": 11, "S 3p": 4, "the rest": 10}}, "ground_state": {"method": "r²SCAN", "program": "our DFT code", "energy_above_hull_meV_per_atom": 0, "magnetic_order": "none"}, "run_times": {"this_property": ["Our DFT code, r²SCAN single point with density of states, 2 runs (34 atoms, 4×4×4 k-mesh, 8×8×8 k-mesh for the density of states): 1.9 to 2.4 min each on 16 vCPUs (AMD EPYC).", "Of these, the runs added for the analysis of the shells (methods run: r²SCAN) used 31 vCPU-minutes.", "Of these, the runs added for the analysis of the band edges (methods run: r²SCAN) used 39 vCPU-minutes.", "A calculation may also rest on runs that weren't added for it."]}}